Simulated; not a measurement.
{"formula": "As2O3", "space_group": "P2_1/c", "property": "relaxed structure and ground state", "method": {"name": "optB86b-vdW", "program": "VASP 6.6.1", "in_general": "The crystal is relaxed with density functional theory in VASP, a plane-wave PAW code, using optB86b-vdW, a nonlocal van der Waals functional, with spin. DFT starts from a learned potential's guess (PET-MAD or PET-OMat) where that lies near the starting structure, and from the starting structure too where the guess goes far. A few collinear magnetic orders are tried wherever a moment survives, and the relaxation keeps the starting symmetry unless such an order lowers it. All this is at 0 K, for perfectly ordered crystals, without zero-point energy, spin–orbit coupling or a Hubbard U. VASP gives the energies, forces and stresses, and our own optimiser moves the atoms and the cell, with the stress corrected for the finite cutoff."}, "structure": {"cell": {"a": 4.526, "b": 12.841, "c": 6.749, "beta": 127.15}, "sites": [["As", "4e", 0.14, 0.149, 0.1367], ["As", "4e", 0.2769, 0.0971, 0.7335], ["O", "4e", 0.018, 0.5987, 0.668], ["O", "4e", 0.1268, 0.2153, 0.5537], ["O", "4e", 0.3312, 0.6405, 0.4591]], "relaxed_in": "optB86b-vdW", "starting_structure": "a measured one from the Crystallography Open Database", "before_relaxation": {"space_group": "P2_1/c", "cell": {"a": 4.53, "b": 12.99, "c": 6.698, "beta": 128.56}, "sites": [["As", "4e", 0.1459, 0.1496, 0.1416], ["As", "4e", 0.2846, 0.1017, 0.7423], ["O", "4e", 0.01, 0.6025, 0.6613], ["O", "4e", 0.1271, 0.219, 0.5647], ["O", "4e", 0.3156, 0.6381, 0.4608]]}}, "values": {"volume_Å3_per_atom": 15.63, "density_g_per_cm3": 4.2, "formation_energy_eV_per_atom": -1.284, "band_gap_eV": 3.82, "least_direct_gap_eV": 3.89, "magnetic_order": "none"}, "measured": ["Measured at an unlisted temperature: a = 4.530 Å, b = 12.990 Å, c = 6.698 Å and β = 128.56° (Pertlik, Monatshefte für Chemie - Chemical Monthly, 1978; COD 9009693). The relaxed volume is 1.4% larger. In the measured cell, the relaxed fractional coordinates put every atom within 0.09 Å of its measured place."], "notes_on_the_results": {"notes": ["Relaxed As₂O₃: space group P2_1/c, 20 atoms in the primitive cell, 15.63 Å³ per atom, 4.20 g/cm³", "Neighbours: As1 has 3 O (2 at 1.82 and 1 at 1.84 Å) [AsO₃ trigonal pyramid]. As2 has 3 O (1 at 1.80 and 2 at 1.82 Å) [AsO₃ trigonal pyramid]. O1 has 2 As at 1.82 and 1.84 Å (123° apart). O2 has 2 As at 1.80 and 1.82 Å (132° apart). O3 has 2 As at 1.82 Å (123° apart).", "The strongest bonds, judged by their lengths, form layers, and the shortest contact between those is As–O at 3.26 Å.", "Formation energy: −1.284 eV per atom, from grey As (space group R-3m) and O₂ molecules.", "Magnetism: no moments survive from a start with parallel spins.", "Band gap (optB86b-vdW): 3.82 eV, indirect, from a point near k = (0.07, 0.08, 0.01) to a point near k = (0.39, 0, −0.62). The least direct gap is 3.89 eV, at a point near k = (0.31, 0, −0.58). Here k is in the reciprocal axes of the conventional cell."]}, "run_times": {"this_calculation": ["VASP, optB86b-vdW single point (20 atoms, 16 k-points, spin-polarised, light settings): 88 s on 32 vCPUs (Intel Xeon).", "The learned potential PET-OMat, finite-difference Hessian to precondition DFT's relaxation, 2 runs (20 atoms): 11 to 13 s each on 4 vCPUs (AMD EPYC).", "VASP, optB86b-vdW relaxation, 2 runs (20 atoms): 3.9 min (72 k-points, 3 steps) and 7.0 min (16 k-points, 7 steps) on 32 vCPUs.", "VASP, optB86b-vdW single point with band energies (20 atoms, 30 k-points, bands at 149 k-points): 5.1 min on 32 vCPUs (AMD EPYC).", "Together these used 9.4 vCPU-hours."]}}